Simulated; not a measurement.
{"formula": "IrSi3", "space_group": "P6_3mc", "property": "relaxed structure and ground state", "method": {"name": "PBE+D3", "program": "dft", "in_general": "The crystal is relaxed with density functional theory in a plane-wave PAW code, using PBE+D3, with spin. That is PBE, a GGA functional, with the D3(BJ) correction for dispersion forces. DFT starts from a learned potential's guess (PET-MAD or PET-OMat) where that lies near the starting structure, and from the starting structure too where the guess goes far. A few collinear magnetic orders are tried wherever a moment survives, and the relaxation keeps the starting symmetry unless such an order lowers it. All this is at 0 K, for perfectly ordered crystals, without zero-point energy, spin–orbit coupling or a Hubbard U."}, "values": {"volume_Å3_per_atom": 15.2, "density_g_per_cm3": 7.55, "formation_energy_eV_per_atom": 0.033, "band_gap_eV": 0.0, "magnetic_order": "none"}, "structure": {"cell": {"a": 4.733, "c": 6.269}, "sites": [["Ir", "2b", "1/3", "2/3", 0], ["Si", "6c", 0.1671, 0.8329, 0.3327]], "relaxed_in": "PBE+D3", "starting_structure": "a calculated one from the Materials Project", "before_relaxation": {"space_group": "P6_3mc", "cell": {"a": 4.778, "c": 6.423}, "sites": [["Ir", "2b", "1/3", "2/3", 0], ["Si", "6c", 0.1673, 0.8327, 0.3268]]}}, "notes_on_the_results": {"notes": ["Relaxed IrSi₃: space group P6_3mc, 8 atoms in the primitive cell, 15.20 Å³ per atom, 7.55 g/cm³", "Neighbours: Ir has 9 Si (3 at 2.49 and 6 at 2.59 Å). Si has 4 Si (2 at 2.36 and 2 at 2.37 Å) and 3 Ir (1 at 2.49 and 2 at 2.59 Å).", "Formation energy: 0.033 eV per atom, from fcc Ir (space group Fm-3m) and Si (space group Fd-3m).", "Magnetism: no moments. No lower state came from starting with parallel or opposed spins.", "Band gap (PBE+D3): none, so it is a metal. The density of states at the Fermi level, averaged over about 0.1 eV, is 0.76 per eV per atom."]}, "run_times": {"this_calculation": ["The learned potential PET-MAD, first guess at the structure, which DFT may not use (8 atoms): 11 s on 4 vCPUs (Intel Xeon).", "PBE+D3 single point, 9 runs: from 4 s (8 atoms, 384 k-points, light settings) to 17 s (16 atoms, 192 k-points, spin-polarised, light settings) on 4 vCPUs (AMD EPYC), summing to 81 s.", "PBE+D3 single point (16 atoms, 192 k-points, spin-polarised, light settings): 7 s on 16 vCPUs (AMD EPYC).", "PBE+D3 relaxation (8 atoms, 384 k-points, 6 steps): 8 s on 4 vCPUs (AMD EPYC).", "PBE+D3 single point with band energies (8 atoms, 567 k-points, bands at 162 k-points): 12 s on 4 vCPUs (AMD EPYC).", "s-dftd3, D3 dispersion energies at several volumes (8 atoms): 1 s on 4 vCPUs (Intel Xeon).", "Together these used 9.4 vCPU-minutes."]}}